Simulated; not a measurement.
{"formula": "Cs2ZnPdCl6", "space_group": "I4/mmm", "property": "Bader charges", "method": {"name": "r²SCAN+rVV10, with Bader's analysis of the density", "program": "our DFT code", "known_error": "In our tests on over 100 crystals, our DFT code's and VASP's mean charges of an element differed by 0.01 e in the median, and by about 0.3 e at most, in perchlorates, where our DFT code's match a calculation with all the electrons."}, "notes": ["A Bader charge is not an oxidation state: in a salt it's usually smaller, and in an alloy it also counts how the atoms share the space.", "Our own script averages the atoms' charges, and gives any maximum of the density on a bond between two like atoms of a non-metal or metalloid to those atoms.", "The remaining notes are on the crystal's structure and ground state.", "In our tests on compounds of Rh, Ir, Pd, Pt or Au with oxygen or a halogen, the gap in r²SCAN+rVV10 was typically 30 to 50% narrower than HSE06's, which may itself be too wide."], "structure": {"cell": {"a": 7.127, "c": 10.595}, "sites": [["Cs", "4d", 0, 0.5, 0.25], ["Zn", "2a", 0, 0, 0], ["Pd", "2b", 0, 0, 0.5], ["Cl", "4e", 0, 0, 0.2057], ["Cl", "8h", 0.2691, 0.2691, 0]], "relaxed_in": "r²SCAN+rVV10", "starting_structure": "a calculated one from the Open Quantum Materials Database"}, "values": {"mean_charges_e": {"Cs": 0.88, "Zn": 1.18, "Pd": 0.71, "Cl": -0.61}, "mean_basin_volumes_Å3": {"Cs": 35.6, "Zn": 11.4, "Pd": 17.1, "Cl": 28.2}}, "ground_state": {"method": "r²SCAN+rVV10", "program": "our DFT code", "energy_above_hull_meV_per_atom": 39, "magnetic_order": "none"}, "run_times": {"this_property": ["Our DFT code, r²SCAN+rVV10 single point with Bader charges (10 atoms, 144 k-points): 10 s on 4 vCPUs (AMD EPYC)."]}}